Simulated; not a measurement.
{"material": "amorphous Ta₁O₂.₁₄N₀.₂₄ on monolayer MoS₂", "family": "amorphous insulators on monolayer channels", "design": {"channel": "MoS2", "host": "Ta", "guest": null, "share": 0.3, "nitrogen": 0.1}, "what": "one periodic stack of amorphous Ta₁O₂.₁₄N₀.₂₄ and monolayer MoS₂, with two interfaces", "formula": "Mo12Ta32H8N8O72S24", "method": "A stack is periodic, with one perfect trigonal prismatic sheet of 12 formula units between the two faces of a film of the insulator. The film was melted and quenched alone by the learned potential PET-MAD, with every mass set to 25 u, and four hydrogens on each face, which extra anions balance (two H₂O in an oxide). Restraints kept it within 21 Å, the anions apart, and each hydrogen on an anion near its face. That potential, with D3's dispersion, laid the sheet on the film and set the stack's height. Then r²SCAN+rVV10 relaxed its atoms for up to about eight steps at Γ, and r²SCAN at one other k-point lined up the sheet and the film's middle by the potentials at their atoms. The insulator's edges are medians over 6 cells of the glass alone, which PET-MAD quenched and r²SCAN relaxed. They are from PBE0 with 1/ε∞ of exact exchange, in one snapshot of PET-MAD's zero-point and 300 K vibrations. The sheet is cut from the 2H crystal, as r²SCAN+rVV10 relaxes that. Its edges are the free sheet's in HSE06, each moved as spin–orbit coupling moves r²SCAN's. The code is our DFT code, but for the crystal, the spin–orbit shifts and the glass's ε∞, which are VASP's.", "check_against_measurements": {"summary": "This method failed its check, against 20 barriers for holes by photoemission on MoS₂ and WS₂ of one or more layers. A change of insulator was 1.31 eV off (root mean square), where 0.5 was allowed and predicting no change gives 1.28. The values were 1.0 eV off, and the worst, one each of TiO₂ and ZnO, 2.5 eV. Three changes of channel on silica were 0.95 eV off, against 0.57. Six conduction edges by internal photoemission were from 0.4 eV too low to 1.4 eV too high. These figures are from before hydrogen was tethered to the anions in the melt. The channel's gap, which the barrier for electrons subtracts, is unchecked, as are the density, the permittivity and the bonds.", "properties": {}}, "caveats": ["The barriers rest on the dipoles of the film's faces, which the potential and the assumed amount of hydrogen set, and the standard errors leave that out. The potential feels no long-range field, and nothing keeps a film unpolarised. So a stack's barriers are for the film's middle, between faces whose own can differ by 2 eV. An insulator that is grown on a sheet may meet it quite differently, and its screening of the sheet's gap isn't included.", "A stack has a gap if r²SCAN gives it over 0.3 eV at its one k-point. The others are averaged in, and the mean is unsound if they are the majority.", "By our own rule, a cell is partly crystallised if its cations' strongest Bragg peak is over half a perfect crystal's. Glassy ones have 0.15 to 0.4 of it, and some lie between.", "The hybrid's gaps of these glasses can miss those of real films by about 2 eV either way. Silica's is 9.9 eV against a measured 8.9 (Afanas'ev and Stesmans, 2000).", "The quick quench leaves defects in some films, such as molecules of water, or silicon with under four anions."], "this_stack": {"electron_barrier_ev": 0.486, "hole_barrier_ev": 2.205, "r2scan_gap_at_one_k_point_ev": 1.81}, "mean_of_all_stacks": {"electron_barrier_ev": 0.907, "hole_barrier_ev": 1.786, "percent_with_a_gap": 100.0}, "partly_crystallised": false, "strongest_bragg_peak_of_the_cations": 0.279, "closest_pair_across_without_hydrogen": {"atoms": "S–O", "angstrom": 2.9}, "hydrogens_on_no_anion": 0, "oxygens_with_two_or_more_hydrogens": 0, "quench_ps": 14.1, "structure_from_learned_potential": {"lattice_angstrom": [[11.0, 0.0, 0.0], [-5.5, 9.526, 0.0], [0.0, 0.0, 26.828]], "sites_fractional": [["Mo", 0.1572, 0.66, 0.0605], ["S", 0.8241, 0.3277, 0.0022], ["S", 0.8241, 0.3267, 0.1181], ["Mo", 0.3245, 0.9935, 0.06], ["S", 0.9881, 0.6594, 0.0035], ["S", 0.9897, 0.6606, 0.1187], ["Mo", 0.1571, 0.1608, 0.0596], ["S", 0.8244, 0.8276, 0.0019], ["S", 0.823, 0.8279, 0.1178], ["Mo", 0.3229, 0.4934, 0.0598], ["S", 0.9905, 0.1611, 0.0018], ["S", 0.9906, 0.1608, 0.1175], ["Mo", 0.4914, 0.8275, 0.0605], ["S", 0.1569, 0.4945, 0.0021], ["S", 0.1569, 0.4929, 0.118], ["Mo", 0.4894, 0.3265, 0.0595], ["S", 0.157, 0.9924, 0.0021], ["S", 0.1575, 0.9947, 0.1177], ["Mo", 0.6566, 0.6611, 0.0594], ["S", 0.3233, 0.3275, 0.0015], ["S", 0.3236, 0.3271, 0.1175], ["Mo", 0.824, 0.9942, 0.0597], ["S", 0.4893, 0.6608, 0.0021], ["S", 0.49, 0.6598, 0.1178], ["Mo", 0.6573, 0.1602, 0.06], ["S", 0.3255, 0.8271, 0.003], ["S", 0.3247, 0.8279, 0.1183], ["Mo", 0.8229, 0.493, 0.0606], ["S", 0.4905, 0.1597, 0.0018], ["S", 0.4902, 0.1606, 0.1177], ["Mo", 0.9895, 0.8268, 0.0604], ["S", 0.6573, 0.4938, 0.0019], ["S", 0.6556, 0.4943, 0.117], ["Mo", 0.9909, 0.3274, 0.0598], ["S", 0.6569, 0.9934, 0.0021], ["S", 0.6584, 0.9946, 0.118], ["Ta", 0.6683, 0.7245, 0.4901], ["O", 0.137, 0.7391, 0.308], ["O", 0.5229, 0.777, 0.5166], ["Ta", 0.277, 0.489, 0.6166], ["Ta", 0.6616, 0.4731, 0.2563], ["O", 0.6533, 0.2406, 0.337], ["O", 0.9828, 0.5901, 0.7003], ["O", 0.5407, 0.204, 0.6129], ["O", 0.9389, 0.4639, 0.3591], ["O", 0.0996, 0.7098, 0.6111], ["O", 0.923, 0.5908, 0.5023], ["Ta", 0.0142, 0.7333, 0.7435], ["O", 0.9004, 0.2154, 0.321], ["Ta", 0.8135, 0.2625, 0.3726], ["O", 0.3103, 0.9672, 0.6614], ["O", 0.7592, 0.9413, 0.7629], ["Ta", 0.3663, 0.714, 0.7205], ["Ta", 0.3757, 0.4143, 0.7447], ["Ta", 0.1842, 0.1473, 0.5595], ["O", 0.2159, 0.9387, 0.8658], ["N", 0.2375, 0.301, 0.7948], ["Ta", 0.9326, 0.4064, 0.6782], ["O", 0.8488, 0.5322, 0.2762], ["Ta", 0.4825, 0.7983, 0.5917], ["Ta", 0.0389, 0.7841, 0.4752], ["O", 0.417, 0.2487, 0.8632], ["Ta", 0.8405, 0.4393, 0.5464], ["Ta", 0.1465, 0.0898, 0.3999], ["O", 0.9219, 0.0793, 0.6151], ["O", 0.5813, 0.479, 0.6555], ["O", 0.4868, 0.0524, 0.4763], ["Ta", 0.6773, 0.7372, 0.7694], ["O", 0.1136, 0.1145, 0.8826], ["O", 0.6617, 0.7725, 0.4187], ["O", 0.048, 0.1485, 0.5149], ["O", 0.2859, 0.6137, 0.5586], ["N", 0.6272, 0.9293, 0.63], ["Ta", 0.3638, 0.9914, 0.7279], ["O", 0.3487, 0.1466, 0.5394], ["O", 0.3914, 0.9106, 0.5692], ["O", 0.4162, 0.7773, 0.4285], ["Ta", 0.8797, 0.1349, 0.7467], ["O", 0.4818, 0.2794, 0.4064], ["Ta", 0.4973, 0.9711, 0.4167], ["O", 0.7334, 0.7562, 0.5568], ["Ta", 0.4584, 0.1944, 0.332], ["Ta", 0.9808, 0.9673, 0.6615], ["N", 0.0016, 0.3615, 0.7387], ["O", 0.2222, 0.4869, 0.4655], ["O", 0.0969, 0.4502, 0.6393], ["O", 0.3473, 0.7161, 0.6501], ["O", 0.9499, 0.2004, 0.812], ["Ta", 0.0575, 0.3021, 0.4766], ["O", 0.2588, 0.1365, 0.3435], ["O", 0.1902, 0.7296, 0.4805], ["Ta", 0.6984, 0.6424, 0.6156], ["Ta", 0.5636, 0.3011, 0.6727], ["O", 0.1725, 0.9744, 0.4429], ["O", 0.2851, 0.0464, 0.7788], ["N", 0.2522, 0.3256, 0.5863], ["O", 0.8289, 0.7096, 0.7579], ["O", 0.1794, 0.2497, 0.432], ["Ta", 0.5301, 0.1477, 0.541], ["O", 0.4992, 0.6295, 0.6061], ["Ta", 0.7725, 0.1115, 0.6146], ["Ta", 0.2117, 0.8847, 0.5973], ["O", 0.8025, 0.1775, 0.6859], ["O", 0.1436, 0.7014, 0.9182], ["N", 0.8197, 0.7891, 0.6574], ["O", 0.1158, 0.8864, 0.5347], ["O", 0.0083, 0.107, 0.7136], ["O", 0.1151, 0.5231, 0.8411], ["O", 0.54, 0.7138, 0.7213], ["O", 0.7528, 0.337, 0.4288], ["O", 0.0719, 0.9054, 0.712], ["O", 0.9657, 0.3683, 0.5198], ["O", 0.5244, 0.3821, 0.3066], ["O", 0.4762, 0.9026, 0.7398], ["O", 0.9564, 0.9771, 0.3838], ["O", 0.2869, 0.5532, 0.7653], ["O", 0.9343, 0.2454, 0.4258], ["O", 0.3239, 0.4702, 0.6837], ["O", 0.2213, 0.7726, 0.7391], ["O", 0.7237, 0.5608, 0.4001], ["Ta", 0.2559, 0.1427, 0.8359], ["O", 0.8421, 0.3285, 0.6089], ["O", 0.7951, 0.5503, 0.5914], ["O", 0.8526, 0.7327, 0.3274], ["N", 0.8664, 0.7933, 0.4699], ["O", 0.4253, 0.1147, 0.2683], ["Ta", 0.1118, 0.3896, 0.7978], ["O", 0.7479, 0.3866, 0.6921], ["O", 0.6816, 0.1077, 0.5525], ["Ta", 0.8258, 0.776, 0.3949], ["O", 0.6797, 0.0587, 0.3964], ["O", 0.5369, 0.1537, 0.7198], ["O", 0.6435, 0.619, 0.2268], ["O", 0.998, 0.7298, 0.4008], ["Ta", 0.957, 0.6327, 0.3344], ["O", 0.0317, 0.7091, 0.8112], ["O", 0.3737, 0.7919, 0.8404], ["O", 0.6417, 0.7497, 0.838], ["O", 0.6164, 0.3396, 0.2123], ["N", 0.6552, 0.3344, 0.5172], ["O", 0.5828, 0.5336, 0.4851], ["O", 0.4061, 0.0058, 0.3662], ["N", 0.1265, 0.0134, 0.6142], ["O", 0.3994, 0.279, 0.7115], ["Ta", 0.183, 0.7296, 0.8555], ["Ta", 0.6339, 0.4063, 0.4421], ["Ta", 0.3142, 0.6696, 0.488], ["O", 0.5469, 0.5292, 0.7761], ["H", 0.9715, 0.2635, 0.2964], ["H", 0.6011, 0.6266, 0.1964], ["H", 0.4778, 0.1665, 0.2388], ["H", 0.2181, 0.8258, 0.3183], ["H", 0.1883, 0.9375, 0.9001], ["H", 0.4611, 0.8113, 0.8551], ["H", 0.1041, 0.1487, 0.9144], ["H", 0.5974, 0.6639, 0.8571]]}, "structure_after_r2scan": {"lattice_angstrom": [[11.0, 0.0, 0.0], [-5.5, 9.526, 0.0], [0.0, 0.0, 26.828]], "sites_fractional": [["Mo", 0.1036, 0.6739, 0.0599], ["S", 0.7706, 0.3412, 0.0016], ["S", 0.7711, 0.3403, 0.118], ["Mo", 0.2712, 0.0074, 0.06], ["S", 0.936, 0.6737, 0.0024], ["S", 0.9369, 0.6735, 0.1187], ["Mo", 0.1036, 0.1738, 0.0598], ["S", 0.7711, 0.8407, 0.0016], ["S", 0.7695, 0.8404, 0.118], ["Mo", 0.2701, 0.5071, 0.0596], ["S", 0.9372, 0.1739, 0.0014], ["S", 0.9371, 0.174, 0.1179], ["Mo", 0.4372, 0.8408, 0.0598], ["S", 0.1037, 0.5076, 0.0016], ["S", 0.1038, 0.507, 0.118], ["Mo", 0.4369, 0.3403, 0.0597], ["S", 0.1037, 0.006, 0.002], ["S", 0.1043, 0.0077, 0.1181], ["Mo", 0.6036, 0.674, 0.0594], ["S", 0.2702, 0.3403, 0.0014], ["S", 0.2703, 0.3406, 0.1179], ["Mo", 0.7704, 0.0074, 0.0597], ["S", 0.4368, 0.6741, 0.0013], ["S", 0.4371, 0.6737, 0.1178], ["Mo", 0.604, 0.1743, 0.0598], ["S", 0.2705, 0.8407, 0.0018], ["S", 0.2709, 0.8407, 0.1182], ["Mo", 0.7702, 0.5071, 0.0603], ["S", 0.4372, 0.1738, 0.0014], ["S", 0.4374, 0.1742, 0.118], ["Mo", 0.9365, 0.84, 0.0604], ["S", 0.6041, 0.507, 0.0015], ["S", 0.6028, 0.5077, 0.1177], ["Mo", 0.9374, 0.3407, 0.0596], ["S", 0.6038, 0.0075, 0.0015], ["S", 0.6039, 0.0075, 0.118], ["Ta", 0.7016, 0.7304, 0.4923], ["O", 0.1752, 0.7471, 0.309], ["O", 0.5424, 0.7671, 0.5167], ["Ta", 0.2922, 0.474, 0.6195], ["Ta", 0.7073, 0.5168, 0.2625], ["O", 0.688, 0.2454, 0.3382], ["O", 0.959, 0.5712, 0.688], ["O", 0.561, 0.2054, 0.6109], ["O", 0.9713, 0.4674, 0.3569], ["O", 0.0783, 0.6488, 0.5849], ["O", 0.9377, 0.5882, 0.4937], ["Ta", 0.9853, 0.712, 0.7332], ["O", 0.9312, 0.215, 0.3222], ["Ta", 0.8444, 0.2623, 0.3737], ["O", 0.282, 0.8882, 0.6525], ["O", 0.7488, 0.941, 0.7635], ["Ta", 0.3544, 0.6878, 0.719], ["Ta", 0.4016, 0.432, 0.7531], ["Ta", 0.2098, 0.1353, 0.5599], ["O", 0.1715, 0.9094, 0.8591], ["N", 0.2556, 0.3005, 0.797], ["Ta", 0.9392, 0.3899, 0.6778], ["O", 0.8934, 0.5447, 0.2709], ["Ta", 0.4989, 0.7823, 0.5917], ["Ta", 0.0666, 0.7857, 0.4689], ["O", 0.421, 0.2138, 0.8627], ["Ta", 0.898, 0.4684, 0.5479], ["Ta", 0.1749, 0.0903, 0.3972], ["O", 0.9307, 0.0555, 0.6141], ["O", 0.6105, 0.4741, 0.6536], ["O", 0.5142, 0.0643, 0.4759], ["Ta", 0.6749, 0.741, 0.7797], ["O", 0.1323, 0.1203, 0.8851], ["O", 0.6889, 0.7754, 0.4205], ["O", 0.0782, 0.1545, 0.5175], ["O", 0.3063, 0.587, 0.5575], ["N", 0.6381, 0.9215, 0.6306], ["Ta", 0.3212, 0.9443, 0.7223], ["O", 0.3805, 0.1604, 0.5359], ["O", 0.3849, 0.8635, 0.5628], ["O", 0.4359, 0.7848, 0.431], ["Ta", 0.8932, 0.1223, 0.7462], ["O", 0.523, 0.2903, 0.4098], ["Ta", 0.5222, 0.9787, 0.4174], ["O", 0.7581, 0.7714, 0.5605], ["Ta", 0.4993, 0.2174, 0.3336], ["Ta", 0.0035, 0.9603, 0.6578], ["N", 0.0084, 0.35, 0.7398], ["O", 0.2552, 0.49, 0.4624], ["O", 0.1114, 0.4384, 0.6424], ["O", 0.3592, 0.6964, 0.6472], ["O", 0.9684, 0.1811, 0.8111], ["Ta", 0.0918, 0.3062, 0.4773], ["O", 0.2975, 0.1547, 0.3438], ["O", 0.2026, 0.7176, 0.4824], ["Ta", 0.7195, 0.64, 0.6159], ["Ta", 0.5737, 0.2905, 0.6746], ["O", 0.2061, 0.9716, 0.4369], ["O", 0.2917, 0.0294, 0.7782], ["N", 0.2679, 0.3033, 0.5956], ["O", 0.8262, 0.7229, 0.7587], ["O", 0.2041, 0.2426, 0.4334], ["Ta", 0.5653, 0.1652, 0.5404], ["O", 0.5193, 0.6178, 0.6076], ["Ta", 0.7861, 0.0989, 0.6131], ["Ta", 0.2057, 0.8353, 0.588], ["O", 0.8237, 0.1663, 0.6832], ["O", 0.0828, 0.6719, 0.9129], ["N", 0.8588, 0.7716, 0.6612], ["O", 0.1439, 0.8963, 0.5287], ["O", 0.0161, 0.0826, 0.7141], ["O", 0.102, 0.5008, 0.8427], ["O", 0.5356, 0.6933, 0.7295], ["O", 0.7934, 0.3474, 0.4281], ["O", 0.1052, 0.8991, 0.7113], ["O", 0.0076, 0.3818, 0.5211], ["O", 0.5763, 0.4107, 0.3139], ["O", 0.4517, 0.876, 0.7383], ["O", 0.9859, 0.9723, 0.3786], ["O", 0.2888, 0.5427, 0.7707], ["O", 0.9648, 0.247, 0.4278], ["O", 0.3381, 0.472, 0.6885], ["O", 0.1978, 0.7243, 0.7316], ["O", 0.7529, 0.568, 0.4051], ["Ta", 0.2605, 0.1292, 0.8341], ["O", 0.8583, 0.3234, 0.6088], ["O", 0.8138, 0.5581, 0.5866], ["O", 0.8581, 0.7076, 0.3269], ["N", 0.8974, 0.801, 0.4691], ["O", 0.4718, 0.1558, 0.2676], ["Ta", 0.1162, 0.3759, 0.8002], ["O", 0.7438, 0.3432, 0.7016], ["O", 0.6954, 0.0964, 0.5516], ["Ta", 0.8476, 0.7749, 0.3933], ["O", 0.707, 0.0635, 0.3988], ["O", 0.4814, 0.1046, 0.7014], ["O", 0.6906, 0.6688, 0.2373], ["O", 0.0239, 0.7349, 0.397], ["Ta", 0.9915, 0.6326, 0.3311], ["O", 0.0119, 0.6728, 0.7982], ["O", 0.3429, 0.7768, 0.8466], ["O", 0.6605, 0.7758, 0.8482], ["O", 0.6402, 0.3906, 0.2153], ["N", 0.7013, 0.3445, 0.5192], ["O", 0.6214, 0.541, 0.4907], ["O", 0.4407, 0.0208, 0.3654], ["N", 0.1466, 0.99, 0.6113], ["O", 0.4449, 0.3093, 0.7214], ["Ta", 0.1462, 0.7023, 0.8527], ["Ta", 0.6751, 0.4133, 0.4467], ["Ta", 0.337, 0.6683, 0.4893], ["O", 0.5611, 0.539, 0.7936], ["H", 0.9807, 0.2487, 0.2914], ["H", 0.6531, 0.6688, 0.2048], ["H", 0.522, 0.2174, 0.2392], ["H", 0.2563, 0.8327, 0.3203], ["H", 0.1278, 0.9067, 0.8907], ["H", 0.4235, 0.8124, 0.8681], ["H", 0.1639, 0.1537, 0.9185], ["H", 0.6271, 0.7, 0.872]]}, "definitions": "The barrier for holes is the channel's valence edge less the insulator's, and that for electrons is the insulator's conduction edge less the channel's. By our own rule, the glass's valence edge passes over one filled level for every 20 anions, which in oxides usually puts it 0.2 to 0.7 eV under the highest, and with nitrogen can put it further. Its conduction edge passes over up to as many empty levels that are spread over fewer than ten atoms.", "run_times": ["r²SCAN and HSE06 on the channel in our DFT code, 2 runs (3 to 12 atoms): 8 to 30 s each on 16 vCPUs (AMD EPYC, Intel Xeon).", "melt, quench and vibrations of the glass with PET-MAD, 6 runs (98 atoms): 808 to 2,066 s each on 4 vCPUs (AMD EPYC, Intel Xeon).", "r²SCAN relaxation of the glass in our DFT code, 6 runs (98 atoms): 106 to 384 s each on 16 vCPUs (AMD EPYC).", "levels of the glass in our DFT code, once with HSE06 and twice with dielectric-dependent PBE0, 6 runs (98 atoms): 179 to 394 s each on 16 vCPUs (AMD EPYC).", "melt and quench of the film with PET-MAD, 16 runs (120 atoms): 1,098 to 4,220 s each on 4 vCPUs (AMD EPYC, Intel Xeon).", "relaxation of the sheet on the film with PET-MAD and D3, 16 runs (156 atoms): 363 to 611 s each on 4 vCPUs (AMD EPYC, Intel Xeon).", "r²SCAN+rVV10 relaxation of the stack in our DFT code, 16 runs (156 atoms): 63 to 130 s each on 16 vCPUs (AMD EPYC, Intel Xeon)."]}